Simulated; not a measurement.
{"formula": "Nb2PdSe5", "space_group": "C2/m", "property": "electric field gradients and quadrupole couplings", "method": {"name": "r²SCAN", "program": "dft", "known_error": "In our tests on 74 crystals, 83 quadrupole couplings of various elements lay typically 10% from the measured ones, and within 25% four times in five, though small ones can be far off."}, "notes": ["The gradients are for atoms at rest. Vzz is the tensor's principal value of largest size. A coupling is the size of eQVzz/h, for the isotope's tabulated quadrupole moment Q (Stone, IAEA, INDC(NDS)-0833, 2021). A site's number counts its element's sites in the structure's order."], "caution": "Some of these results are doubtful; see the notes after them.", "structure": {"cell": {"a": 13.077, "b": 3.436, "c": 15.946, "beta": 103.34}, "sites": [["Pd", "2a", 0, 0, 0], ["Pd", "2c", 0, 0, 0.5], ["Nb", "4i", 0.1473, 0, 0.3754], ["Nb", "4i", 0.4266, 0, 0.8187], ["Se", "4i", 0.0758, 0, 0.8733], ["Se", "4i", 0.1703, 0, 0.1045], ["Se", "4i", 0.2532, 0, 0.7004], ["Se", "4i", 0.3519, 0, 0.4924], ["Se", "4i", 0.4973, 0, 0.3171]], "relaxed_in": "r²SCAN", "starting_structure": "a guess, made by putting other elements into another crystal's structure, and relaxing or resizing it with learned potentials"}, "values": {"sites": {"Pd1": {"Vzz_1e21_V_per_m2": null}, "Pd2": {"Vzz_1e21_V_per_m2": null}, "Nb1": {"Vzz_1e21_V_per_m2": -1.93, "asymmetry": 0.03, "Vzz_axis": "at 51° to its shortest bond (to Se)", "isotope": "93Nb", "quadrupole_coupling_size_MHz": 15.0, "highest_NQR_line_MHz": 2.49}, "Nb2": {"Vzz_1e21_V_per_m2": 7.93, "asymmetry": 0.74, "Vzz_axis": "at 42° to its shortest bond (to Se)", "isotope": "93Nb", "quadrupole_coupling_size_MHz": 61.3, "highest_NQR_line_MHz": 9.75}, "Se1": {"Vzz_1e21_V_per_m2": 13.7, "asymmetry": 0.38}, "Se2": {"Vzz_1e21_V_per_m2": 14.3, "asymmetry": 0.37}, "Se3": {"Vzz_1e21_V_per_m2": -8.27, "asymmetry": 0.64}, "Se4": {"Vzz_1e21_V_per_m2": 9.19, "asymmetry": 0.93}, "Se5": {"Vzz_1e21_V_per_m2": 5.17, "asymmetry": 0.74}}}, "ground_state": {"method": "r²SCAN", "program": "dft", "energy_above_hull_meV_per_atom": 9, "magnetic_order": "none"}, "notes_on_the_results": {"notes": ["In 10²¹ V/m², Vzz comes out as −1.66 (asymmetry 0.43) at Pd1 and −3.33 (asymmetry 0.29) at Pd2. That isn't given as a value, since it's what is left of large parts that cancel, on which our codes have disagreed.", "By Löwdin's projections, Nb1's d orbitals hold 4.13 electrons, and dxy + dx²−y² − (dxz + dyz)/2 − dz² is −0.18, with z along the axis of Vzz; Nb2's d orbitals hold 4.06 electrons, and dxy + dx²−y² − (dxz + dyz)/2 − dz² is +0.17, with z along the axis of Vzz. These counts move charge from anions to cations, so they compare only between sites with like neighbours, and to about 0.03 electron. A positive imbalance makes Vzz more positive, but uneven p orbitals, which aren't counted, often outweigh it.", "At Se1, Se2, Se3, Se4 and Se5, a coarser mesh of k-points may change the gradient by up to a quarter, or by 0.04 × 10²¹ V/m² where it is small.", "Where the asymmetry is near 1, Vzz's sign and axis say little."]}, "run_times": {"this_property": ["r²SCAN single point with electric field gradients, 2 runs (16 atoms): 51 s (324 k-points) and 65 s (576 k-points) on 16 vCPUs (Intel Xeon).", "r²SCAN single point (16 atoms, 324 k-points): 56 s on 16 vCPUs (Intel Xeon).", "Together these used 46 vCPU-minutes."]}}